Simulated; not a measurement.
{"formula": "SrGaAlS4", "space_group": "P4/nbm", "property": "point defect", "of": {"defect": "Fe on Ga's site"}, "method": {"name": "HSE06 supercell at one k-point, with the atoms held where r²SCAN left them after a search in PBEsol, and corrected for its size", "program": "VASP 6.6.1, with our DFT code for the band gap and the permittivities, and pydefect 0.10.1 for the correction", "known_error": "Twelve levels of V to Ni in five semiconductors, none an oxide or halide, lay 0.2 eV too near the valence band on average and up to 0.75."}, "notes": ["Charges from +3 to −3 were calculated, in a supercell of 56 atoms whose images lie 11.9 Å apart. There, at one mean-value k-point, away from Γ, VASP relaxed 34 defect structures with PBEsol, and then, with r²SCAN, the best at each charge that the defect held. A relaxation stops, often at its first step in the second functional, once it is predicted to gain under 4 meV more in the first or 8 meV in the second, and that gain is counted. One that runs out of steps may have up to 50 meV left. The size correction (after Kumagai and Oba) uses a static permittivity of 7.9 to 9.5 by axis.", "VASP then ran HSE06 on five of the defect's structures and on the perfect cell, with the atoms held. Those are the states that were stable in r²SCAN or might become so, with any other spin that lay lowest in PBEsol but that neither of the two could hold, and the hybrid hasn't tested any other charge. The valence-band top is the perfect cell's highest level, moved by r²SCAN's step from its k-point to the true top, and the gap of 3.7 eV is HSE06's by our DFT code.", "Where Fe has a partly filled d or f shell, its levels are less sure, since its structures and spins come from semilocal functionals, and a hybrid too can misplace such a shell.", "Only the nearest neighbours are listed, so longer bonds may be left out.", "The remaining notes are on the crystal's structure and ground state.", "The gap in r²SCAN is typically 20 to 30% too narrow, by our tests."], "caution": "Some of these results are doubtful; see the notes after them.", "structure": {"origin_choice": 2, "cell": {"a": 7.487, "c": 5.948}, "sites": [["Sr", "2a", 0.25, 0.25, 0], ["Ga", "2d", 0.75, 0.25, 0.5], ["Al", "2c", 0.75, 0.25, 0], ["S", "8m", 0.0873, 0.9127, 0.2445]], "relaxed_in": "r²SCAN", "starting_structure": "a calculated one, made by putting other elements into a structure from the Materials Project or the Crystallography Open Database and relaxing it with the learned potential PET-OMat"}, "values": {"host_band_gap_eV": 3.74, "stable_charges": [1, 0, -1], "transition_levels": [{"charges": "+1/0", "above_valence_band_eV": 0.02, "below_conduction_band_eV": 3.72}, {"charges": "0/-1", "above_valence_band_eV": 2.02, "below_conduction_band_eV": 1.72}]}, "ground_state": {"method": "r²SCAN", "program": "our DFT code", "energy_above_hull_meV_per_atom": 21, "magnetic_order": "none"}, "notes_on_the_results": {"notes": ["As the Fermi level rises through the gap, the defect's charge goes from +1 to 0, then −1. (+1/0) lies 0.02 eV above the valence-band top and 3.72 eV below the conduction-band bottom. (0/−1) lies 2.02 eV above the valence-band top and 1.72 eV below the conduction-band bottom.", "Counting from the valence-band top, the study from r²SCAN's energies, in the same gap, has (+1/0) at 0.44 eV; (0/−1) at 2.45 eV.", "At a charge of −1, with four unpaired electrons and 96% of the atoms' spin on one Fe, it has 4 S at 2.36 Å, where Ga had 4 S at 2.30 Å. At a charge of 0, with five unpaired electrons and 87% of the atoms' spin on one Fe, it has 4 S at 2.30 Å, where Ga had 4 S at 2.30 Å. At a charge of +1, with four unpaired electrons and 94% of the atoms' spin on one Fe, it has 4 S at 2.22 Å, where Ga had 4 S at 2.30 Å.", "The level (+1/0) lies so near the valence-band top that the charge +1 may not be stable. HSE06 often makes so wide a gap too narrow, by a few tenths of an eV or, in the widest, by over 2 eV, so levels may lie further from one edge or both than is given, and one just inside the true gap may be missed."]}, "run_times": {"this_property": ["Our DFT code, r²SCAN single point (14 atoms, 36 k-points): 10 s on 4 vCPUs (AMD EPYC).", "Our DFT code, HSE06 single point with band energies (14 atoms, 16 k-points, bands at 2 k-points): 41 s on 16 vCPUs (AMD EPYC).", "Our DFT code, r²SCAN single point with band energies (14 atoms, 54 k-points, bands at 4 k-points): 9 s on 4 vCPUs (AMD EPYC).", "Our DFT code, r²SCAN DFPT Γ-point phonons, permittivity and Born charges with their ground state (14 atoms, 36 k-points, further k-points of its own for the field's response): 23 s on 16 vCPUs (AMD EPYC).", "pydefect, finite-size charge corrections, 41 runs: 2 to 3 s each on 4 vCPUs, summing to 86 s.", "Its runs, timed or not, include those on the perfect crystal, and the semilocal search for the defect's structures."]}}